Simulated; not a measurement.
{"formula": "Fe6NiGe6", "space_group": "Immm", "property": "orbital make-up of the electronic states", "method": {"name": "r²SCAN, with Löwdin's projections of the states", "program": "our DFT code", "known_error": "In our tests on 61 crystals, our DFT code and VASP agreed within 0.05 eV on a centre and 1 point on a share nine times in ten, but another choice of orbitals often changes a share by 10 to 60% of itself, and typically moves a centre by 0.1 eV, or by 0.3 for an early metal's d and 0.7 for a metal's p."}, "notes": ["Our DFT code projects the states on free atoms' orbitals, made orthogonal by Löwdin's method, and our own script averages over energy, so counts and shares are approximate.", "A shell's centre is the mean energy of the middle 80% of its filled states, over all its element's atoms, and its marks are the means around their 10% and 90% points. Its count includes its share of the bonds, so a formally empty shell has one too.", "Energies are from the Fermi level, and states are counted down to −12 eV, or −17 for Ge 4s and Ge 4p. A shell may have gaps between its marks, so its centre is a mean and needn't be a level. Weight in a distant band can pull a mark far out, and the centre too.", "Densities of states are of both spins, and are converged to about 5%, except beside narrow peaks and in dips. Those at the Fermi level are averaged over about 0.1 eV, so beside a steep edge they take in its tail.", "The rest of the states lies in shells that aren't named, such as most elements' outer s, or in no orbital, as between the atoms. Most metals' empty p shells aren't projected on, so their neighbours' counts and shares take in part of that weight.", "The remaining notes are on the crystal's structure and ground state.", "r²SCAN puts the magnetic metals Cr, Fe and Co too low in energy beside many of their compounds, so one that has been made can seem unstable, most of all where that element is among its competing phases.", "r²SCAN can give a metal moments that are too large, or that the real one lacks, and can choose the wrong order."], "structure": {"cell": {"a": 5.014, "b": 8.05, "c": 8.641}, "sites": [["Fe", "4g", 0, 0.2583, 0], ["Fe", "8k", 0.25, 0.25, 0.25], ["Ni", "2b", 0, 0.5, 0.5], ["Ge", "4h", 0, 0.1678, 0.5], ["Ge", "4i", 0, 0, 0.155], ["Ge", "4j", 0.5, 0, 0.3158]], "relaxed_in": "r²SCAN", "starting_structure": "a calculated one from the Alexandria database"}, "values": {"filled_shells": {"Fe 3d": {"electrons_per_atom": 6.8, "centre_eV": -2.94, "lower_mark_eV": -5.1, "upper_mark_eV": -1.0}, "Ni 3d": {"electrons_per_atom": 9.0, "centre_eV": -1.5, "lower_mark_eV": -2.9, "upper_mark_eV": -0.6}, "Ge 4s": {"electrons_per_atom": 1.5, "centre_eV": -9.34, "lower_mark_eV": -12.1, "upper_mark_eV": -4.1}, "Ge 4p": {"electrons_per_atom": 3.0, "centre_eV": -4.22, "lower_mark_eV": -8.4, "upper_mark_eV": -1.2}}, "states_at_the_fermi_level_per_eV_per_atom": 0.45, "mean_states_per_eV_per_atom_in_ranges_from_the_fermi_level": {"−1.5 to 0 eV": 0.74, "−0.3 to 0 eV": 0.44, "0 to 0.3 eV": 0.45, "0 to 1.5 eV": 0.73}, "shares_at_the_fermi_level_percent": {"Fe 3d": 60, "Ge 4p": 19, "Ni 3d": 15, "Ge 4s": 2, "the rest": 4}, "states_at_the_fermi_level_per_eV_per_atom_of_its_element": {"Fe 3d": 0.58, "Ni 3d": 0.86, "Ge 4s": 0.021, "Ge 4p": 0.18}}, "ground_state": {"method": "r²SCAN", "program": "our DFT code", "energy_above_hull_meV_per_atom": 120, "magnetic_order": "antiferromagnetic"}, "notes_on_the_results": {"notes": ["Within 1.5 eV of the Fermi level the density of states, per eV and atom and averaged over about 0.1 eV, is highest (1.19) at +1.25 eV. Within 1.5 eV of the Fermi level it is lowest (0.39) at +0.35 eV."]}, "run_times": {"this_property": ["Our DFT code, r²SCAN single point with density of states (26 atoms, 140 k-points, 832-point k-mesh for the density of states, spin-polarised): 4.0 min on 16 vCPUs (Intel Xeon)."]}}